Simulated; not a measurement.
{"formula": "AuIrS2", "space_group": "P6_3/mmc", "property": "electric field gradients and quadrupole couplings", "method": {"name": "r²SCAN", "program": "dft", "known_error": "These runs use's own PAW data, which differ from the ground state's."}, "notes": ["The gradients are for atoms at rest. Vzz is the tensor's principal value of largest size. A coupling is the size of eQVzz/h, for the isotope's tabulated quadrupole moment Q (Stone, IAEA, INDC(NDS)-0833, 2021).", "Spin–orbit coupling is left out, which can move the gradients at and beside Au and Ir. In our tests it moved some heavy elements' by next to nothing, and Bi's in Bi₂Se₃ by over half.", "The remaining notes are on the crystal's structure and ground state.", "The gap in r²SCAN is typically 20 to 30% too narrow, by our tests."], "structure": {"cell": {"a": 3.58, "c": 13.851}, "sites": [["Au", "2c", "1/3", "2/3", 0.25], ["Ir", "2a", 0, 0, 0], ["S", "4f", "1/3", "2/3", 0.0837]], "relaxed_in": "r²SCAN", "starting_structure": "a calculated one from the Alexandria database"}, "values": {"sites": {"Au": {"Vzz_1e21_V_per_m2": -49.6, "asymmetry": 0.0, "Vzz_axis": "along c (towards a neighbouring S)", "isotope": "197Au", "quadrupole_coupling_size_MHz": 656, "highest_NQR_line_MHz": 328}, "Ir": {"Vzz_1e21_V_per_m2": 14.1, "asymmetry": 0.0, "isotope": "191Ir", "quadrupole_coupling_size_MHz": 278, "highest_NQR_line_MHz": 139}, "S": {"Vzz_1e21_V_per_m2": 2.14, "asymmetry": 0.0, "isotope": "33S", "quadrupole_coupling_size_MHz": 3.6, "highest_NQR_line_MHz": 1.8}}}, "ground_state": {"method": "r²SCAN", "program": "dft", "energy_above_hull_meV_per_atom": 0, "magnetic_order": "none"}, "notes_on_the_results": {"notes": ["By Löwdin's projections in the DFT code, Au's d orbitals hold 9.67 electrons, and dxy + dx²−y² − (dxz + dyz)/2 − dz² is +0.26, with z along the axis of Vzz. These counts move charge from anions to cations, so they compare only between sites with like neighbours, and to about 0.03 electron. A positive imbalance makes Vzz more positive, but uneven p orbitals, which aren't counted, often outweigh it.", "The gradient at Au is less sure than the known error says. Those of linear gold(I) were 11 to 38% too small, and those of square-planar gold(III) up to 1.9 mm/s off, most of all where the measured one is near zero.", "The gradient at Ir is less sure than the known error says."]}, "run_times": {"this_property": ["r²SCAN single point with electric field gradients (8 atoms, 363 k-points): 11 s on 4 vCPUs (Intel Xeon).", "r²SCAN single point (8 atoms, 363 k-points): 7 s on 4 vCPUs (AMD EPYC).", "Together these used 72 vCPU-seconds."]}}